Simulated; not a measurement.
{"formula": "BaLaCu2Ge2", "space_group": "P-3m1", "property": "electric field gradients and quadrupole couplings", "method": {"name": "r²SCAN", "program": "dft", "known_error": "In our tests on 74 crystals, 83 quadrupole couplings of various elements lay typically 10% from the measured ones, and within 25% four times in five, though small ones can be far off."}, "notes": ["The gradients are for atoms at rest. Vzz is the tensor's principal value of largest size. A coupling is the size of eQVzz/h, for the isotope's tabulated quadrupole moment Q (Stone, IAEA, INDC(NDS)-0833, 2021)."], "caution": "Some of these results are doubtful; see the notes after them.", "structure": {"cell": {"a": 4.274, "c": 9.123}, "sites": [["Ba", "1a", 0, 0, 0], ["La", "1b", 0, 0, 0.5], ["Cu", "2d", "1/3", "2/3", 0.2714], ["Ge", "2d", "1/3", "2/3", 0.7284]], "relaxed_in": "r²SCAN", "starting_structure": "a calculated one from the Alexandria database"}, "values": {"sites": {"Ba": {"Vzz_1e21_V_per_m2": -12.6, "asymmetry": 0.0, "isotope": "137Ba", "quadrupole_coupling_size_MHz": 71.8, "highest_NQR_line_MHz": 35.9}, "La": {"Vzz_1e21_V_per_m2": -2.09, "asymmetry": 0.0, "isotope": "139La", "quadrupole_coupling_size_MHz": 10.4, "highest_NQR_line_MHz": 2.23}, "Cu": {"Vzz_1e21_V_per_m2": 6.17, "asymmetry": 0.0, "Vzz_axis": "along c", "isotope": "63Cu", "quadrupole_coupling_size_MHz": 32.8, "highest_NQR_line_MHz": 16.4}, "Ge": {"Vzz_1e21_V_per_m2": -4.74, "asymmetry": 0.0, "isotope": "73Ge", "quadrupole_coupling_size_MHz": 22.5, "highest_NQR_line_MHz": 3.74}}}, "ground_state": {"method": "r²SCAN", "program": "dft", "energy_above_hull_meV_per_atom": 24, "magnetic_order": "none"}, "notes_on_the_results": {"notes": ["By Löwdin's projections, Cu's d orbitals hold 9.70 electrons, and dxy + dx²−y² − (dxz + dyz)/2 − dz² is −0.07, with z along the axis of Vzz. These counts move charge from anions to cations, so they compare only between sites with like neighbours, and to about 0.03 electron. A positive imbalance makes Vzz more positive, but uneven p orbitals, which aren't counted, often outweigh it.", "At Ba, La and Ge, a coarser mesh of k-points may change the gradient by up to a quarter, or by 0.04 × 10²¹ V/m² where it is small."]}, "run_times": {"this_property": ["r²SCAN single point with electric field gradients (6 atoms, 3,087 k-points): 17 s on 16 vCPUs (AMD EPYC).", "r²SCAN single point with electric field gradients (6 atoms, 1,575 k-points): 28 s on 4 vCPUs (AMD EPYC).", "r²SCAN single point (6 atoms, 882 k-points): 23 s on 4 vCPUs (AMD EPYC).", "Together these used 7.9 vCPU-minutes."]}}